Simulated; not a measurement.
{"formula": "La(SO4)Cl", "space_group": "P2_1/c", "property": "band gap under pressure", "method": {"name": "r²SCAN, from cells of slightly less and more volume with the shape and atoms relaxed, at 0 K", "program": "dft", "known_error": "In our tests of r²SCAN on nine mostly stiff crystals without moments, the gap's dE/d ln V was on average 1.0 eV from the measured one and its dE/dP 7 meV per GPa, though a soft crystal's error per GPa can be many times that."}, "notes": ["The remaining notes are on the crystal's structure and ground state.", "The gap in r²SCAN is typically 20 to 30% too narrow, by our tests."], "structure": {"cell": {"a": 6.779, "b": 8.196, "c": 8.654, "beta": 114.05}, "sites": [["La", "4e", 0.1185, 0.1939, 0.2284], ["S", "4e", 0.2763, 0.5823, 0.0647], ["Cl", "4e", 0.231, 0.0348, 0.9709], ["O", "4e", 0.1312, 0.6826, 0.1156], ["O", "4e", 0.1763, 0.5854, 0.8739], ["O", "4e", 0.2841, 0.089, 0.6175], ["O", "4e", 0.4921, 0.6529, 0.1274]], "relaxed_in": "r²SCAN", "starting_structure": "a calculated one from the Materials Project"}, "values": {"gap_slope_with_pressure_meV_per_GPa": 54.6, "gap_slope_with_log_volume_eV": -2.8, "least_direct_gap_slope_with_log_volume_eV": -3.18, "hydrostatic_bulk_modulus_GPa": 51.3}, "ground_state": {"method": "r²SCAN", "program": "dft", "energy_above_hull_meV_per_atom": 0, "band_gap_eV": 4.86, "magnetic_order": "none"}, "notes_on_the_results": {"notes": ["With 2% less and more volume (steps of 0.02 in ln V), and the shape and atoms relaxed, the pressure changes by +1.17 and −0.88 GPa, which is a bulk modulus of 51.3 GPa. Each 1% of volume changes a by 0.29%, b by 0.21% and c by 0.50%, and the angles too.", "The r²SCAN gap changes by +57 meV when squeezed and by −55 meV when stretched, so dE/d ln V is −2.80 eV and dE/dP is 54.6 meV per GPa.", "The least direct gap changes by +61 meV when squeezed and by −67 meV when stretched, so its dE/d ln V is −3.18 eV and its dE/dP is 62.0 meV per GPa."]}, "run_times": {"this_property": ["r²SCAN relaxation in a fixed cell, 9 runs (28 atoms, 96 k-points): from 23 s (6 steps) to 51 s (8 steps) on 16 vCPUs (AMD EPYC), summing to 5.6 min.", "r²SCAN single point with band energies, 3 runs (28 atoms, 24 k-points, bands at 38 k-points): 7 to 14 s each on 16 vCPUs (AMD EPYC), summing to 32 s.", "Together these used 98 vCPU-minutes."]}}